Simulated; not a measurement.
{"formula": "CaLaAlO4", "space_group": "I4mm", "property": "relaxed structure and formation energy", "method": {"name": "r²SCAN", "program": "dft", "known_error": "On oxides and halides in our tests, it missed measured formation enthalpies by 0.07 eV per atom and volumes by 1% on average. Its competing phases and elements may have used any of our builds. Put on one zero, their energies agreed within 0.13 meV per atom in nine of ten, but about one magnetic run in fifty ended in another state."}, "notes": ["A learned potential took the relaxation's first steps, and DFT finished it. No distortion of lower symmetry was looked for, except any that an order of spins or orbitals brings, so the crystal may be unstable against one.", "The hull is built from a list of measured and predicted phases of these elements, in the same method. Most of those were relaxed by a learned potential and then loosely by DFT, which in a few left the potential's cell as it was.", "A label such as O1 counts that element's sites, in the structure's order.", "The formation energy is relative to fcc Ca, double hcp La, fcc Al and O₂ molecules.", "Our list of phases has no other structure of this formula, so none was compared.", "The gap in r²SCAN is typically 20 to 30% too narrow, by our tests."], "structure": {"cell": {"a": 3.701, "c": 12.346}, "sites": [["Ca", "2a", 0, 0, 0], ["La", "2a", 0, 0, 0.2844], ["Al", "2a", 0, 0, 0.6285], ["O", "2a", 0, 0, 0.4765], ["O", "2a", 0, 0, 0.8103], ["O", "4b", 0, 0.5, 0.1407]], "relaxed_in": "r²SCAN", "before_relaxation": {"source": "a calculated one, made by putting other elements into a structure from the Materials Project or the Crystallography Open Database and relaxing it with the learned potential PET-OMat", "space_group": "I4mm", "cell": {"a": 3.739, "c": 12.355}, "sites": [["Ca", "2a", 0, 0, 0], ["La", "2a", 0, 0, 0.285], ["Al", "2a", 0, 0, 0.6306], ["O", "2a", 0, 0, 0.4763], ["O", "2a", 0, 0, 0.8101], ["O", "4b", 0, 0.5, 0.142]]}}, "values": {"formation_energy_eV_per_atom": -3.474, "energy_above_hull_meV_per_atom": 29, "cohesive_energy_eV_per_atom": 6.47, "band_gap_eV": 3.45, "gap_is_direct": false, "least_direct_gap_eV": 3.89, "density_g_per_cm3": 5.3, "volume_Å3_per_atom": 12.08, "magnetic_order": "none", "dimensions_of_bonding": 3, "is_polar": true, "nearest_neighbours_Å": {"Al–O": 1.86, "Ca–O": 2.34, "La–O": 2.37}, "neighbours": {"Ca": "9 O (1 at 2.34, 4 at 2.54 and 4 at 2.63 Å)", "La": "9 O (1 at 2.37, 4 at 2.56 and 4 at 2.64 Å)", "Al": "6 O (4 at 1.86, 1 at 1.88 and 1 at 2.24 Å) [AlO₆ octahedron, uneven bonds, angles 85 to 95°]", "O1": "1 Al at 1.88 Å, 1 La at 2.37 Å and 4 Ca at 2.63 Å", "O2": "1 Al at 2.24 Å, 1 Ca at 2.34 Å and 4 La at 2.64 Å", "O3": "2 Al at 1.86 Å (171° apart), 2 Ca at 2.54 Å and 2 La at 2.56 Å"}, "shortest_distances_of_other_pairs_Å": {"Ca–Al": 3.06, "La–Al": 3.25, "Ca–La": 3.51, "Ca–Ca": 3.7, "La–La": 3.7, "Al–Al": 3.7}, "lowest_mixture_of_other_formulas": [{"formula": "LaAlO3", "space_group": "R-3c", "share_of_atoms": 0.714, "formation_energy_eV_per_atom": -3.617, "structure_is_from": "the Materials Project"}, {"formula": "CaO", "space_group": "Fm-3m", "share_of_atoms": 0.286, "formation_energy_eV_per_atom": -3.219, "structure_is_from": "the Materials Project"}], "energy_above_that_mixture_meV_per_atom": 29}, "notes_on_the_results": {"notes": ["Through its 9 O, Ca shares faces with 4 Ca, 1 La and 4 Al, edges with 4 La, and corners with 4 Ca, 4 La and 1 Al. Through its 9 O, La shares faces with 1 Ca, 4 La and 4 Al, edges with 4 Ca, and corners with 4 Ca, 4 La and 1 Al. Through its 6 O, Al shares faces with 4 Ca and 4 La, and corners with 1 Ca, 1 La and 4 Al (Al–O–Al 171°).", "No moments survive from a start with parallel spins.", "The band gap is indirect, from the zone-boundary point k = (0.5, 0.5, 0.5) to the zone-boundary point k = (0, 0, 1). The least direct gap lies at the zone-boundary point k = (0, 0, 1). Here k is in the reciprocal axes of the conventional cell."]}, "run_times": {"relaxation_and_ground_state": ["r²SCAN single point, 2 runs (7 atoms): 9 s (512 k-points) and 12 s (100 k-points, spin-polarised) on 4 vCPUs (AMD EPYC).", "r²SCAN relaxation (7 atoms, 100 k-points, 6 steps): 13 s on 4 vCPUs (AMD EPYC).", "r²SCAN single point with band energies, 2 runs (7 atoms, 100 k-points): 6 s (bands at 12 k-points) and 12 s (bands at 87 k-points) on 4 vCPUs (AMD EPYC).", "Together these used 3.5 vCPU-minutes."]}}